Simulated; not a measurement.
{"material": "amorphous SiO₂/largely crystalline HfO₂ with an oxide layer of 50% Dy and 50% Sm", "family": "dipole layers between amorphous silica and largely crystalline hafnia", "design": {"dopant": "Dy", "codopant": "Sm", "share": 50}, "added_cations_1e14_per_cm2": {"Dy": 3.63, "Sm": 3.63}, "method": "Learned potentials made this structure. NEP89 quenched the two films, and PET-MAD relaxed them, and then, with every mass set to 25 u, melted the middle of the stack at 5000 K, held it at 3200 K for 4.5 ps, cooled it to 1400 K in 9 ps and then to 100 K, and relaxed it. r²SCAN in our DFT code at 500 eV (PAW, Γ point, dipole correction) then relaxed it for up to 12 steps, towards 0.12 eV/Å. Atoms tagged 0 stayed where the potentials put them, and those tagged 2 moved as one body. The undoped stacks' and crystalline oxides' values were calculated beforehand in our DFT code, with the same PAW files. A threshold shift is the vacuum step of a blank, which is the same stack with a layer of HfO₂, less this stack's. The learned potential is poor for open 4f shells, so it melted Y in place of Dy, and only the DFT relaxation tells the two apart. There Dy is trivalent, with its 4f electrons held in the core, so their levels are left out of the gap. The learned potential is poor for open 4f shells, so it melted Y in place of Sm, and only the DFT relaxation tells the two apart. There Sm is trivalent, with its 4f electrons held in the core, so their levels are left out of the gap.", "check_against_measurements": "This method missed its check: for six elements, differences between mean shifts were 0.32 V off, where 0.25 was allowed and predicting no change gives 0.44. That supports a large change's direction, and not its size. The other quantities are unchecked. Measured with Dy alone, in other stacks: about −0.25 V from a 1 nm cap, of which an unknown share reached the interface (Van Elshocht et al., Journal of Vacuum Science and Technology B 27, 209, 2009). No measured shift was compared for Sm.", "limits": "There is no silicon channel, gate metal or fixed charge, and the layer was put at the interface by hand. The potentials have no explicit long-range electrostatics. PET-MAD's energies favour large dipoles more than r²SCAN's do, so it probably exaggerates differences between layers. The slab's free faces can set its gap. The melt's height is fixed by an assumed volume for each oxide, which the added thickness mostly repeats.", "note": "This is one small glass. Its step scatters from glass to glass by 0.6 to 1.2 V, depending on the layer, so only the mean of many is a prediction. A state's shares are as our DFT code divides it among the atoms, and another division would give other shares.", "caution": "Some of these results are doubtful; see the notes after them.", "zero_of_the_shifts": "The blank only adds HfO₂ to HfO₂, which should shift nothing, yet its vacuum step lies 0.26 ± 0.05 V from that of the stack with no layer, for an unknown cause. So the zero of these shifts is unsure by about that much, and those from the blank were mostly more negative than the measured ones.", "threshold_shift_of_all_cells_V": {"mean": -0.524, "standard_error": 0.077, "cells": 128, "mean_from_the_stack_with_no_layer": -0.259}, "r2SCAN": {"vacuum_step_hafnia_less_silica_eV": -0.123, "slab_gap_eV": 4.095, "highest_filled_state_shares": {"O": 0.94, "Si": 0.01, "Hf": 0.03, "Sm": 0.03, "Dy": 0.0}, "lowest_empty_state_shares": {"O": 0.72, "Si": 0.18, "Hf": 0.01, "Sm": 0.05, "Dy": 0.04}, "threshold_shift_V": -1.654, "largest_force_left_eV_per_angstrom": 0.318, "dopants": {"Dy": {"effective_coordination_number": 4.65, "oxygen_bond_angstrom": 2.212, "share_of_its_oxygens_on_Si": 0.63, "share_of_its_oxygens_on_Hf": 0.26}, "Sm": {"effective_coordination_number": 5.0, "oxygen_bond_angstrom": 2.311, "share_of_its_oxygens_on_Si": 0.44, "share_of_its_oxygens_on_Hf": 0.56}}, "Si_O_Si_bridges": 40, "oxygens_on_one_Si": 16, "O_O_bonds": 0}, "structure_from_the_learned_potentials": {"cell_angstrom": [10.5, 10.5, 30.0], "elements": "O O Si O Si Si Si O O O O Si O O O O O O O Si O Si O Si O Si Si O O Si O Si O O O O O Si O O Si O Si Si O O Si O O O O Si Si O O O Si O Si O O O O O O O O Si O Si Si O O O O O Hf O O Hf Hf Hf O O Hf O O O O O Hf O O Hf Hf Hf Hf O O O O O Hf O Hf O O O Hf O O O O O O O Hf Hf Hf Hf Hf O Hf Hf O O O O O O Hf O O Hf O O O Hf O O Hf O O O O O O Sm Sm Dy O Dy O O O O O O O O Sm Dy Dy Sm", "tags": "10101110010010010110101010010010010000111011101000000100111001110110001011212111111121122221121212111121122121122222111111212111111121111221111111111111111111111111", "positions_angstrom": [[3.495, 1.365, 10.3], [4.858, 1.587, 7.884], [5.528, 6.696, 10.273], [4.294, 5.002, 6.963], [2.545, 0.492, 11.355], [4.622, 3.63, 13.704], [4.041, 8.768, 15.338], [9.667, 4.363, 6.367], [8.791, 8.791, 8.51], [2.381, 1.108, 12.866], [9.619, 6.216, 8.03], [8.195, 3.984, 6.988], [4.005, 6.403, 11.112], [8.882, 0.385, 5.416], [7.023, 5.058, 6.632], [9.622, 5.17, 10.431], [2.601, 3.229, 6.151], [9.494, 1.183, 12.393], [10.144, 2.653, 10.225], [2.325, 1.642, 6.252], [7.544, 9.186, 16.204], [7.65, 1.052, 6.262], [3.02, 9.474, 11.317], [9.894, 7.629, 8.767], [6.868, 10.432, 13.561], [5.708, 5.776, 7.22], [1.197, 8.036, 6.491], [10.224, 6.151, 12.854], [0.794, 8.129, 8.088], [0.125, 5.529, 6.937], [5.944, 8.156, 10.747], [8.999, 10.402, 8.516], [2.305, 1.253, 7.855], [7.534, 6.377, 16.211], [0.942, 1.291, 5.509], [7.701, 0.554, 7.814], [5.988, 5.991, 8.807], [3.509, 1.893, 8.762], [8.106, 7.843, 14.032], [3.746, 9.998, 14.318], [8.264, 7.772, 15.608], [0.524, 9.231, 5.638], [6.947, 4.558, 12.138], [3.169, 0.996, 14.314], [3.433, 4.28, 12.767], [8.339, 3.732, 8.585], [0.053, 6.103, 11.338], [3.242, 3.494, 8.771], [4.696, 9.592, 7.328], [5.389, 7.23, 6.558], [7.774, 2.646, 6.209], [4.857, 0.524, 6.627], [4.173, 8.086, 7.235], [7.586, 5.125, 13.46], [3.883, 7.493, 8.729], [3.593, 0.827, 5.643], [9.0, 3.762, 10.05], [1.666, 5.77, 11.096], [2.943, 5.73, 12.245], [1.544, 5.079, 7.597], [6.196, 0.616, 5.728], [1.052, 0.51, 10.701], [4.341, 2.094, 14.127], [10.434, 7.494, 10.336], [0.556, 6.672, 5.87], [9.017, 0.354, 10.046], [7.912, 2.564, 14.094], [10.387, 0.167, 5.996], [2.803, 8.039, 6.375], [2.924, 4.26, 7.366], [10.119, 1.184, 10.956], [10.269, 0.291, 7.606], [2.272, 6.32, 18.122], [8.572, 0.927, 21.759], [6.132, 4.459, 22.76], [7.938, 0.802, 17.987], [1.858, 6.206, 23.737], [5.063, 6.201, 21.303], [2.066, 2.571, 18.05], [1.556, 6.107, 19.978], [6.703, 9.556, 18.108], [6.559, 2.445, 18.252], [4.701, 9.376, 16.783], [7.698, 9.731, 20.084], [9.543, 0.957, 23.515], [5.09, 2.718, 21.26], [0.555, 0.982, 20.442], [6.131, 0.959, 22.768], [8.329, 2.707, 23.862], [3.187, 7.957, 23.699], [7.02, 6.212, 22.142], [7.108, 2.6, 16.391], [2.4, 6.598, 13.443], [1.858, 9.703, 23.741], [4.127, 7.952, 21.843], [7.021, 2.708, 22.143], [1.587, 2.757, 20.008], [8.327, 6.201, 23.858], [8.531, 7.971, 21.783], [7.611, 6.232, 20.144], [10.011, 6.141, 19.144], [0.645, 7.954, 20.523], [9.544, 4.458, 23.502], [2.656, 8.155, 16.03], [3.556, 1.077, 17.883], [3.183, 0.955, 23.688], [0.106, 2.699, 22.799], [3.121, 8.027, 19.979], [7.021, 9.709, 22.146], [8.524, 4.403, 21.729], [2.583, 6.232, 21.865], [8.326, 9.703, 23.868], [0.105, 6.205, 22.802], [0.105, 9.703, 22.81], [6.13, 7.959, 22.769], [0.818, 4.452, 24.575], [4.066, 4.461, 21.792], [4.123, 0.974, 21.84], [9.098, 0.92, 19.715], [9.027, 4.435, 19.73], [6.742, 6.373, 18.164], [7.622, 2.541, 20.099], [9.543, 7.957, 23.511], [9.182, 7.913, 19.835], [3.185, 4.459, 23.687], [5.45, 0.649, 18.553], [2.601, 2.662, 21.876], [2.597, 9.755, 21.874], [10.148, 0.747, 15.993], [4.641, 2.843, 17.72], [3.695, 7.83, 18.03], [5.072, 9.719, 21.344], [0.817, 0.957, 24.584], [7.671, 4.243, 15.252], [4.85, 6.194, 17.465], [5.015, 7.803, 14.554], [0.505, 4.38, 20.524], [1.856, 2.704, 23.735], [0.816, 7.952, 24.582], [10.17, 9.65, 18.886], [1.578, 9.718, 20.057], [2.322, 9.78, 18.15], [8.061, 7.926, 18.196], [9.919, 7.761, 15.92], [1.789, 4.385, 15.705], [6.445, 5.756, 11.254], [7.386, 4.432, 18.302], [8.018, 0.786, 15.417], [7.355, 1.54, 12.359], [2.417, 7.852, 10.187], [3.005, 4.429, 20.004], [3.544, 4.557, 16.91], [3.115, 1.022, 19.91], [2.496, 1.206, 15.8], [5.093, 4.412, 15.018], [9.584, 4.369, 15.675], [9.94, 2.755, 18.815], [5.799, 3.44, 12.531], [5.6, 8.055, 18.888], [7.816, 3.522, 11.153], [0.465, 2.789, 16.474], [6.361, 8.398, 13.007], [0.655, 6.048, 14.813], [0.61, 9.468, 16.704]]}, "structure_after_r2SCAN": {"cell_angstrom": [10.5, 10.5, 30.0], "elements": "O O Si O Si Si Si O O O O Si O O O O O O O Si O Si O Si O Si Si O O Si O Si O O O O O Si O O Si O Si Si O O Si O O O O Si Si O O O Si O Si O O O O O O O O Si O Si Si O O O O O Hf O O Hf Hf Hf O O Hf O O O O O Hf O O Hf Hf Hf Hf O O O O O Hf O Hf O O O Hf O O O O O O O Hf Hf Hf Hf Hf O Hf Hf O O O O O O Hf O O Hf O O O Hf O O Hf O O O O O O Sm Sm Dy O Dy O O O O O O O O Sm Dy Dy Sm", "tags": "10101110010010010110101010010010010000111011101000000100111001110110001011212111111121122221121212111121122121122222111111212111111121111221111111111111111111111111", "positions_angstrom": [[3.466, 1.384, 10.291], [4.858, 1.587, 7.884], [5.637, 6.762, 10.218], [4.294, 5.002, 6.963], [2.526, 0.462, 11.313], [4.698, 3.648, 13.458], [4.537, 8.769, 15.006], [9.667, 4.363, 6.367], [8.791, 8.791, 8.51], [2.461, 1.055, 12.827], [9.619, 6.216, 8.03], [8.195, 3.984, 6.988], [4.195, 6.317, 11.026], [8.882, 0.385, 5.416], [7.023, 5.058, 6.632], [9.886, 5.057, 10.224], [2.601, 3.229, 6.151], [9.369, 1.156, 12.415], [10.129, 2.53, 10.203], [2.325, 1.642, 6.252], [8.101, 9.143, 15.824], [7.65, 1.052, 6.262], [3.085, 9.487, 11.219], [9.894, 7.629, 8.767], [7.041, 10.279, 13.132], [5.708, 5.776, 7.22], [1.197, 8.036, 6.491], [10.427, 5.848, 12.721], [0.794, 8.129, 8.088], [0.125, 5.529, 6.937], [5.959, 8.276, 10.525], [8.999, 10.402, 8.516], [2.305, 1.253, 7.855], [7.983, 6.348, 15.818], [0.942, 1.291, 5.509], [7.701, 0.554, 7.814], [5.988, 5.991, 8.807], [3.509, 1.893, 8.762], [8.666, 7.932, 13.648], [4.138, 9.916, 13.918], [8.756, 7.719, 15.221], [0.524, 9.231, 5.638], [7.096, 4.725, 12.056], [3.573, 0.909, 14.024], [3.355, 4.199, 12.666], [8.339, 3.732, 8.585], [0.212, 5.983, 11.21], [3.242, 3.494, 8.771], [4.696, 9.592, 7.328], [5.389, 7.23, 6.558], [7.774, 2.646, 6.209], [4.857, 0.524, 6.627], [4.173, 8.086, 7.235], [7.729, 5.245, 13.388], [3.883, 7.493, 8.729], [3.593, 0.827, 5.643], [9.087, 3.723, 10.004], [1.827, 5.722, 10.902], [3.072, 5.674, 12.069], [1.544, 5.079, 7.597], [6.196, 0.616, 5.728], [0.991, 0.431, 10.778], [4.705, 1.99, 13.498], [10.468, 7.444, 10.324], [0.556, 6.672, 5.87], [8.969, 0.298, 10.06], [7.684, 2.67, 13.658], [10.387, 0.167, 5.996], [2.803, 8.039, 6.375], [2.924, 4.26, 7.366], [10.048, 1.107, 11.007], [10.269, 0.291, 7.606], [2.754, 6.266, 17.757], [9.111, 0.826, 21.377], [6.7, 4.325, 22.368], [8.584, 0.673, 17.694], [2.425, 6.071, 23.344], [5.639, 6.07, 20.9], [2.67, 2.432, 17.732], [2.098, 6.006, 19.618], [7.332, 9.494, 17.728], [7.184, 2.296, 17.846], [5.188, 9.474, 16.398], [8.287, 9.578, 19.736], [10.11, 0.823, 23.122], [5.665, 2.589, 20.868], [1.143, 0.859, 20.098], [6.698, 0.824, 22.375], [8.896, 2.572, 23.469], [3.754, 7.823, 23.306], [7.588, 6.077, 21.749], [7.816, 2.328, 16.01], [2.563, 6.648, 13.188], [2.425, 9.568, 23.348], [4.701, 7.82, 21.463], [7.588, 2.574, 21.75], [2.165, 2.624, 19.654], [8.894, 6.067, 23.465], [9.088, 7.792, 21.388], [8.138, 6.034, 19.72], [10.565, 6.032, 18.764], [1.205, 7.832, 20.17], [10.112, 4.323, 23.11], [3.211, 8.092, 15.715], [4.205, 0.911, 17.538], [3.75, 0.821, 23.296], [0.673, 2.565, 22.406], [3.695, 7.877, 19.605], [7.588, 9.575, 21.753], [9.099, 4.295, 21.341], [3.159, 6.08, 21.477], [8.893, 9.569, 23.475], [0.672, 6.07, 22.409], [0.672, 9.569, 22.418], [6.697, 7.825, 22.376], [1.385, 4.318, 24.182], [4.639, 4.333, 21.403], [4.706, 0.837, 21.456], [9.688, 0.797, 19.377], [9.589, 4.32, 19.344], [7.264, 6.281, 17.791], [8.2, 2.502, 19.704], [10.11, 7.823, 23.118], [9.752, 7.807, 19.449], [3.752, 4.325, 23.294], [6.086, 0.538, 18.263], [3.189, 2.559, 21.489], [3.187, 9.607, 21.497], [10.769, 0.556, 15.395], [5.269, 2.67, 17.313], [4.24, 7.716, 17.653], [5.653, 9.58, 20.952], [1.385, 0.823, 24.191], [8.04, 4.149, 15.059], [5.353, 6.012, 17.214], [5.521, 7.764, 14.289], [1.056, 4.257, 20.13], [2.424, 2.57, 23.342], [1.384, 7.817, 24.19], [10.739, 9.537, 18.563], [2.159, 9.595, 19.701], [2.898, 9.654, 17.822], [8.622, 7.814, 17.818], [10.382, 7.567, 15.579], [2.184, 4.283, 15.549], [6.778, 6.053, 11.205], [7.98, 4.324, 17.708], [8.627, 0.63, 14.602], [6.876, 1.589, 12.038], [2.456, 7.841, 10.189], [3.58, 4.319, 19.559], [3.932, 4.374, 16.821], [3.709, 0.875, 19.561], [3.124, 1.146, 15.555], [5.141, 4.264, 14.836], [9.966, 4.154, 15.205], [10.515, 2.615, 18.465], [5.744, 3.827, 12.196], [6.151, 7.998, 18.419], [7.902, 3.642, 11.089], [0.896, 2.594, 16.205], [6.804, 8.214, 12.668], [0.99, 5.832, 14.624], [1.158, 9.297, 16.315]]}, "notes_on_the_results": {"known_limit": "Where our DFT code holds a lanthanide's 4f shell in the core, it uses pslibrary's PAW files with an added f projector. That projector was set by agreement with VASP, so a repeat in VASP isn't wholly independent. "}, "run_times": ["melt and quench of 2 cells with the learned potential PET-MAD, 64 runs (164 atoms): 3,714 to 6,602 s each on 4 vCPUs (AMD EPYC).", "r²SCAN relaxation in our DFT code, 128 runs (164 atoms): 125 to 1,239 s each on 16 vCPUs (AMD EPYC, Intel Xeon).", "HSE06 single point in our DFT code, 4 runs (164 atoms): 522 to 854 s each on 16 vCPUs (AMD EPYC, Intel Xeon)."]}